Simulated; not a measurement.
{"material": "ErSi on GaN(10-10)", "family": "contacts to nitride semiconductors", "design": {"semiconductor": "GaN", "face": "(10-10)", "contact": "ErSi"}, "name": "ErSi on GaN(10-10)", "semiconductor": "GaN", "semiconductor_face": "(10-10)", "contact": "ErSi", "contact_structure": "CrB type", "contact_space_group": "Cmcm", "spin": "none, so any magnetic order is left out", "terminating_element": null, "segregated_element": null, "method": "Periodic cells of alternating semiconductor and contact, each with two interfaces and its own orientation of the contact, which takes the strain. The learned potential PET-MAD chose each cell's endings and arrangement. Our DFT code then relaxed all but the semiconductor's middle in r²SCAN (PAW, 480 eV). A barrier joins r²SCAN's Fermi level to the bulk's HSE06 band edges through the electrostatic potential in that middle, with spin–orbit coupling in the valence edge. It and the interface energy are means of the cell's two interfaces. The interface energy is against the bulk semiconductor and the strained contact, whose strain energy is the learned potential's, at the chemical potentials given, which are in the middle of any range that is left free, and against the pure element for any added atoms. That with no reservoir has each cell at the potentials that favour it least, of those that the two crystals allow. A relaxation has settled once its forces are under 0.12 eV/Å and the next step promises under 0.03 eV, or once they are under 0.35 eV/Å and two steps have gained under 0.03 eV.", "check_against_measurements": {"summary": "This method failed its comparison with measurements on such contacts. Against published electron barriers of 13 contacts on GaN and AlN, it was 1.16 eV off (root mean square), though studies of n-type and p-type layers differ by more than that among themselves. Within one study, the difference between two contacts was 1.00 eV off, which is worse than the 0.42 eV of predicting none. AlGaN₂, BN, most compounds and interface energies are unchecked. That comparison came before the search was made to favour stoichiometric faces, and a rerun of most of its cases was still worse than predicting none. The calculated gaps of GaN and AlN are 3.15 and 5.61 eV, against a measured 3.43 (Liu et al., MRS Proceedings) and 6.02 (Physical Review B 82, 075208, 2010). So these values are this method's, and aren't known to be a real contact's.", "properties": {}}, "known_limit": "Where our DFT code holds a lanthanide's 4f shell in the core, it uses pslibrary's PAW files with an added f projector. That projector was set by agreement with VASP, so a repeat in VASP isn't wholly independent.", "notes": ["with one cell, the barrier is that of the arrangement found, and another search could give a different one", "the 4f electrons of Er are held in the core, as for a trivalent atom", "every interface is clean and at 0 K; the search lets the outer 3 to 4 Å of each crystal mix, which for a reactive metal can take up most or all of the contact, as that may be only 11 Å thick", "the search is short and can miss the lowest arrangement, and the barriers have no image lowering or band bending", "the k-mesh is shifted to leave out the zone's centre, so states at a band's very edge aren't sampled; a negative barrier means that the Fermi level lies in the band, and its size is rough", "VASP supplied the band edges' small steps from the k-mesh to the true extrema, and the spin–orbit shift", "the learned potential was given Y in place of Er", "in choosing the cells, any more or less N than a stoichiometric face has was priced at whichever end of the semiconductor's range of chemical potentials favours it least"], "electron_barrier_eV": 0.88, "hole_barrier_eV": 2.28, "hse06_band_gap_eV": 3.15, "interface_energy_J_per_m2": 1.03, "interface_energy_with_no_reservoir_J_per_m2": 1.03, "values_are": "means over the cells", "cells_without_a_result": 0, "barrier_standard_error_eV": 0.27, "barrier_standard_error_is": "from the 0.27 eV by which such a contact's cells usually scatter", "chemical_potentials_against_the_elements_eV": {"Ga": -0.65, "N": -0.65, "Er": -0.9, "Si": -0.9}, "cells": [{"contact_face": "(001)", "contact_strains_percent": [0.8, -0.1], "area_angstrom2": 66.2, "formula": "Er21Ga64N64Si21", "electron_barrier_eV": 0.88, "hole_barrier_eV": 2.28, "interface_energy_J_per_m2": 1.03, "k_mesh": [4, 4, 1], "largest_force_eV_per_angstrom": 0.059, "relaxation_settled": true, "thickest_mixed_layer_angstrom": 0.0, "contact_atoms": 42, "contact_atoms_over_3.6_angstrom_from_the_semiconductors": 30, "structure_from_the_learned_potential": {"lattice_angstrom": [[6.377, 5.194, 0.0], [-6.377, 5.194, 0.0], [-0.007, 2.607, 36.339]], "species": ["Er", "Er", "Er", "Si", "Si", "Si", "Si", "Si", "Si", "Er", "Er", "Er", "N", "N", "Ga", "Ga", "Ga", "Ga", "N", "N", "N", "N", "N", "Ga", "Ga", "Ga", "N", "Ga", "Ga", "Ga", "Ga", "N", "N", "N", "Ga", "N", "N", "N", "N", "N", "Ga", "Ga", "Ga", "Ga", "Ga", "N", "Ga", "N", "Ga", "N", "Ga", "N", "Ga", "N", "Ga", "N", "Ga", "N", "Ga", "N", "Ga", "N", "Ga", "N", "Ga", "N", "Ga", "N", "Ga", "N", "Ga", "N", "Ga", "N", "Ga", "N", "Ga", "N", "Ga", "N", "Ga", "N", "Ga", "N", "Ga", "N", "Ga", "N", "Ga", "N", "Ga", "N", "Ga", "N", "Ga", "N", "Ga", "N", "Ga", "N", "Ga", "N", "Ga", "N", "Ga", "N", "Ga", "N", "Ga", "Ga", "Ga", "Ga", "N", "N", "N", "N", "N", "Ga", "N", "N", "N", "Ga", "Ga", "Ga", "Ga", "N", "Ga", "Ga", "Ga", "N", "N", "N", "N", "N", "Ga", "Ga", "Ga", "Ga", "N", "N", "Er", "Er", "Er", "Si", "Si", "Si", "Si", "Si", "Si", "Er", "Er", "Er", "Er", "Er", "Er", "Si", "Si", "Si", "Er", "Er", "Er", "Si", "Si", "Si", "Er", "Er", "Er", "Si", "Si", "Si"], "cartesian_positions_angstrom": [[-0.002, 10.133, -14.376], [-2.106, 4.94, -14.32], [2.101, 4.941, -14.316], [2.081, 2.025, -14.283], [-2.09, 2.025, -14.283], [-0.004, 7.191, -14.26], [4.248, 5.629, -12.541], [-4.254, 5.626, -12.543], [-0.002, 5.711, -12.338], [-2.135, 7.857, -12.204], [2.129, 7.858, -12.205], [-0.003, 2.632, -11.954], [1.534, 3.199, -10.173], [-1.536, 3.199, -10.17], [4.762, 5.184, -10.125], [-4.762, 5.184, -10.124], [-1.549, 5.138, -10.113], [1.548, 5.138, -10.115], [-1.623, 8.425, -10.098], [1.622, 8.425, -10.098], [-0.001, 0.64, -9.239], [3.152, 5.824, -9.231], [-3.153, 5.824, -9.229], [-0.0, 7.782, -9.232], [-3.235, 7.79, -9.198], [3.233, 7.789, -9.198], [-0.0, 5.822, -9.151], [-0.0, 2.599, -9.073], [-0.0, 10.36, -7.353], [3.173, 5.182, -7.353], [-3.174, 5.182, -7.352], [-0.0, 8.416, -7.38], [3.17, 3.226, -7.367], [-3.171, 3.226, -7.367], [0.0, 5.2, -7.307], [-0.0, 3.241, -7.294], [4.779, 5.822, -6.458], [-4.78, 5.822, -6.458], [-1.601, 5.836, -6.428], [1.601, 5.836, -6.428], [-1.595, 7.791, -6.446], [1.595, 7.792, -6.446], [-1.605, 2.583, -6.409], [1.605, 2.584, -6.409], [1.596, 5.196, -4.583], [1.596, 3.239, -4.594], [-1.596, 5.196, -4.583], [-1.597, 3.239, -4.594], [4.782, 5.19, -4.593], [-1.596, 8.432, -4.611], [-4.782, 5.191, -4.593], [1.595, 8.432, -4.611], [0.0, 2.599, -3.682], [0.0, 0.642, -3.682], [-3.188, 2.599, -3.682], [3.188, 5.836, -3.682], [3.188, 2.599, -3.682], [-3.188, 5.836, -3.682], [0.0, 7.792, -3.682], [0.0, 5.836, -3.682], [3.188, 5.196, -1.841], [3.188, 3.239, -1.841], [0.0, 5.196, -1.841], [0.0, 3.239, -1.841], [0.0, 0.002, -1.841], [0.0, 8.433, -1.841], [-3.188, 5.196, -1.841], [-3.188, 3.239, -1.841], [1.594, 2.599, -0.92], [-4.783, 5.836, -0.92], [-1.594, 2.599, -0.92], [4.783, 5.836, -0.92], [-1.594, 7.792, -0.92], [-1.594, 5.836, -0.92], [1.594, 7.792, -0.92], [1.594, 5.836, -0.92], [4.783, 5.196, 0.92], [-1.594, 8.433, 0.92], [1.594, 5.196, 0.92], [1.594, 3.239, 0.92], [-4.783, 5.196, 0.92], [1.594, 8.433, 0.92], [-1.594, 5.196, 0.92], [-1.594, 3.239, 0.92], [3.188, 2.599, 1.841], [-3.188, 5.836, 1.841], [0.0, 2.599, 1.841], [0.0, 0.642, 1.841], [0.0, 7.792, 1.841], [0.0, 5.836, 1.841], [-3.188, 2.599, 1.841], [3.188, 5.836, 1.841], [0.0, 0.002, 3.682], [0.0, 8.433, 3.682], [3.188, 5.196, 3.682], [3.188, 3.239, 3.682], [-3.188, 5.196, 3.682], [-3.188, 3.239, 3.682], [0.0, 5.196, 3.682], [0.0, 3.239, 3.682], [-1.596, 7.795, 4.584], [-1.597, 5.838, 4.594], [1.596, 2.596, 4.594], [-4.782, 5.837, 4.61], [1.597, 7.795, 4.584], [1.596, 5.838, 4.593], [-1.594, 2.596, 4.594], [4.781, 5.837, 4.61], [1.606, 5.187, 6.409], [-1.605, 5.187, 6.41], [4.782, 5.202, 6.445], [-4.781, 5.202, 6.446], [-1.601, 8.44, 6.428], [1.602, 8.44, 6.428], [1.598, 3.233, 6.458], [-1.597, 3.233, 6.458], [0.0, 5.846, 7.295], [0.001, 7.808, 7.308], [3.17, 5.833, 7.367], [-3.171, 5.832, 7.368], [-0.0, 0.635, 7.378], [-3.172, 7.789, 7.354], [3.174, 7.79, 7.354], [0.001, 2.58, 7.354], [0.002, 5.21, 9.074], [0.001, 8.433, 9.149], [3.142, 5.206, 9.198], [-3.142, 5.206, 9.2], [-0.0, 10.393, 9.23], [-3.224, 3.241, 9.23], [3.225, 3.241, 9.231], [0.0, 3.251, 9.24], [4.755, 5.842, 10.096], [-4.756, 5.842, 10.097], [-1.546, 7.754, 10.116], [1.55, 7.753, 10.117], [-1.614, 2.602, 10.126], [1.616, 2.602, 10.127], [-1.535, 5.813, 10.173], [1.536, 5.812, 10.175], [-0.009, 5.252, 11.952], [4.235, 5.281, 12.201], [-4.252, 5.282, 12.204], [-0.008, 8.328, 12.334], [-2.132, 3.05, 12.541], [2.118, 3.049, 12.544], [-0.01, 9.805, 14.259], [-2.094, 4.638, 14.289], [2.078, 4.639, 14.29], [2.094, 7.555, 14.314], [-2.11, 7.555, 14.318], [-0.007, 2.358, 14.377], [-0.008, 5.299, 16.27], [4.241, 5.285, 16.248], [-4.257, 5.285, 16.247], [-0.008, 8.247, 16.255], [-2.142, 3.053, 16.258], [2.125, 3.054, 16.258], [-0.009, 2.352, 18.169], [-2.13, 7.549, 18.168], [2.113, 7.549, 18.169], [-0.009, 9.792, 18.171], [-2.142, 4.598, 18.171], [2.124, 4.598, 18.172], [-0.008, 5.294, 20.074], [4.24, 5.282, 20.094], [-4.256, 5.282, 20.094], [-0.008, 8.241, 20.084], [-2.143, 3.049, 20.084], [2.125, 3.048, 20.083]]}, "structure_relaxed_in_r2scan": {"lattice_angstrom": [[6.377, 5.194, 0.0], [-6.377, 5.194, 0.0], [-0.005, 2.599, 36.071]], "species": ["Er", "Er", "Er", "Si", "Si", "Si", "Si", "Si", "Si", "Er", "Er", "Er", "N", "N", "Ga", "Ga", "Ga", "Ga", "N", "N", "N", "N", "N", "Ga", "Ga", "Ga", "N", "Ga", "Ga", "Ga", "Ga", "N", "N", "N", "Ga", "N", "N", "N", "N", "N", "Ga", "Ga", "Ga", "Ga", "Ga", "N", "Ga", "N", "Ga", "N", "Ga", "N", "Ga", "N", "Ga", "N", "Ga", "N", "Ga", "N", "Ga", "N", "Ga", "N", "Ga", "N", "Ga", "N", "Ga", "N", "Ga", "N", "Ga", "N", "Ga", "N", "Ga", "N", "Ga", "N", "Ga", "N", "Ga", "N", "Ga", "N", "Ga", "N", "Ga", "N", "Ga", "N", "Ga", "N", "Ga", "N", "Ga", "N", "Ga", "N", "Ga", "N", "Ga", "N", "Ga", "N", "Ga", "N", "Ga", "Ga", "Ga", "Ga", "N", "N", "N", "N", "N", "Ga", "N", "N", "N", "Ga", "Ga", "Ga", "Ga", "N", "Ga", "Ga", "Ga", "N", "N", "N", "N", "N", "Ga", "Ga", "Ga", "Ga", "N", "N", "Er", "Er", "Er", "Si", "Si", "Si", "Si", "Si", "Si", "Er", "Er", "Er", "Er", "Er", "Er", "Si", "Si", "Si", "Er", "Er", "Er", "Si", "Si", "Si", "Er", "Er", "Er", "Si", "Si", "Si"], "cartesian_positions_angstrom": [[-0.002, 10.134, -14.296], [-2.097, 4.936, -14.262], [2.095, 4.936, -14.262], [2.08, 2.046, -14.207], [-2.082, 2.046, -14.207], [-0.002, 7.2, -14.167], [4.232, 5.6, -12.495], [-4.234, 5.599, -12.495], [-0.001, 5.696, -12.275], [-2.11, 7.85, -12.188], [2.107, 7.85, -12.189], [-0.001, 2.65, -11.921], [1.523, 3.218, -10.159], [-1.523, 3.218, -10.159], [4.756, 5.197, -10.146], [-4.756, 5.197, -10.146], [-1.531, 5.163, -10.142], [1.531, 5.163, -10.143], [-1.625, 8.435, -10.091], [1.625, 8.435, -10.091], [-0.0, 0.653, -9.237], [3.146, 5.837, -9.226], [-3.147, 5.837, -9.226], [-0.0, 7.793, -9.238], [-3.239, 7.802, -9.214], [3.238, 7.802, -9.214], [-0.0, 5.841, -9.123], [-0.0, 2.617, -9.074], [-0.0, 10.37, -7.377], [3.17, 5.192, -7.374], [-3.17, 5.192, -7.374], [-0.0, 8.429, -7.366], [3.17, 3.237, -7.36], [-3.171, 3.237, -7.36], [-0.0, 5.212, -7.311], [-0.0, 3.251, -7.279], [4.779, 5.828, -6.459], [-4.78, 5.828, -6.459], [-1.604, 5.843, -6.42], [1.604, 5.843, -6.42], [-1.597, 7.798, -6.454], [1.596, 7.798, -6.454], [-1.606, 2.59, -6.415], [1.606, 2.59, -6.415], [1.597, 5.197, -4.593], [1.596, 3.24, -4.586], [-1.597, 5.197, -4.593], [-1.596, 3.24, -4.586], [4.782, 5.192, -4.607], [-1.596, 8.433, -4.604], [-4.782, 5.192, -4.607], [1.596, 8.433, -4.604], [0.0, 2.599, -3.682], [0.0, 0.642, -3.682], [-3.188, 2.599, -3.682], [3.188, 5.836, -3.682], [3.188, 2.599, -3.682], [-3.188, 5.836, -3.682], [0.0, 7.792, -3.682], [0.0, 5.836, -3.682], [3.188, 5.196, -1.841], [3.188, 3.239, -1.841], [0.0, 5.196, -1.841], [0.0, 3.239, -1.841], [0.0, 0.002, -1.841], [0.0, 8.433, -1.841], [-3.188, 5.196, -1.841], [-3.188, 3.239, -1.841], [1.594, 2.599, -0.92], [-4.783, 5.836, -0.92], [-1.594, 2.599, -0.92], [4.783, 5.836, -0.92], [-1.594, 7.792, -0.92], [-1.594, 5.836, -0.92], [1.594, 7.792, -0.92], [1.594, 5.836, -0.92], [4.783, 5.196, 0.92], [-1.594, 8.433, 0.92], [1.594, 5.196, 0.92], [1.594, 3.239, 0.92], [-4.783, 5.196, 0.92], [1.594, 8.433, 0.92], [-1.594, 5.196, 0.92], [-1.594, 3.239, 0.92], [3.188, 2.599, 1.841], [-3.188, 5.836, 1.841], [0.0, 2.599, 1.841], [0.0, 0.642, 1.841], [0.0, 7.792, 1.841], [0.0, 5.836, 1.841], [-3.188, 2.599, 1.841], [3.188, 5.836, 1.841], [0.0, 0.002, 3.682], [0.0, 8.433, 3.682], [3.188, 5.196, 3.682], [3.188, 3.239, 3.682], [-3.188, 5.196, 3.682], [-3.188, 3.239, 3.682], [0.0, 5.196, 3.682], [0.0, 3.239, 3.682], [-1.597, 7.795, 4.594], [-1.597, 5.837, 4.588], [1.595, 2.596, 4.609], [-4.781, 5.836, 4.605], [1.597, 7.795, 4.594], [1.596, 5.837, 4.587], [-1.595, 2.596, 4.609], [4.781, 5.836, 4.605], [1.606, 5.189, 6.417], [-1.607, 5.189, 6.418], [4.78, 5.203, 6.456], [-4.781, 5.203, 6.456], [-1.604, 8.442, 6.423], [1.604, 8.442, 6.423], [1.597, 3.233, 6.461], [-1.598, 3.233, 6.461], [-0.0, 5.85, 7.283], [-0.0, 7.811, 7.315], [3.17, 5.835, 7.364], [-3.171, 5.835, 7.364], [-0.0, 0.64, 7.37], [-3.17, 7.791, 7.378], [3.17, 7.791, 7.377], [-0.0, 2.581, 7.381], [-0.0, 5.216, 9.079], [-0.0, 8.441, 9.128], [3.138, 5.208, 9.219], [-3.139, 5.208, 9.22], [-0.001, 10.393, 9.243], [-3.231, 3.242, 9.23], [3.229, 3.242, 9.23], [-0.001, 3.252, 9.242], [4.75, 5.84, 10.098], [-4.752, 5.84, 10.098], [-1.531, 7.763, 10.147], [1.53, 7.763, 10.148], [-1.622, 2.603, 10.153], [1.62, 2.603, 10.153], [-1.523, 5.818, 10.164], [1.522, 5.817, 10.165], [-0.004, 5.253, 11.928], [4.263, 5.258, 12.197], [-4.275, 5.258, 12.199], [-0.006, 8.297, 12.285], [-2.149, 3.008, 12.504], [2.137, 3.007, 12.506], [-0.007, 9.801, 14.179], [-2.087, 4.647, 14.219], [2.075, 4.648, 14.22], [2.091, 7.537, 14.275], [-2.102, 7.537, 14.276], [-0.006, 2.348, 14.308], [-0.006, 5.282, 16.156], [4.25, 5.271, 16.154], [-4.262, 5.271, 16.153], [-0.006, 8.212, 16.165], [-2.141, 3.051, 16.162], [2.128, 3.051, 16.162], [-0.006, 2.385, 18.044], [-2.124, 7.582, 18.044], [2.112, 7.582, 18.044], [-0.006, 9.82, 18.044], [-2.134, 4.629, 18.044], [2.121, 4.629, 18.044], [-0.006, 5.281, 19.931], [4.25, 5.27, 19.934], [-4.262, 5.27, 19.934], [-0.006, 8.211, 19.921], [-2.141, 3.05, 19.925], [2.128, 3.05, 19.925]]}}], "run_times": ["structure search with the learned potential PET-MAD (170 atoms): 886 s on 16 vCPUs (AMD EPYC).", "r²SCAN relaxation in our DFT code (170 atoms): 350 s on 16 vCPUs (AMD EPYC).", "r²SCAN single point in our DFT code (170 atoms): 2,068 s on 16 vCPUs (Intel Xeon)."]}